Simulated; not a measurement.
{"formula": "V2OF4", "space_group": "C2/c", "property": "magnetic ordering temperature, exchange couplings and magnons", "method": {"name": "r²SCAN+U (U = 1 eV on V) fit to collinear orders' energies, with a classical Monte Carlo", "program": "The DFT code and UppASD 6.0.2", "known_error": "On oxides and fluorides with a U it was mostly too low, and came within a quarter of the measured ordering temperature for 7 of 9 in our first test but only 1 of 11 in a second, where it gave 0.1 to 2 times the measured one, and it was far too high for a ferromagnetic iodide."}, "notes": ["These values belong to the calculated collinear order, which may well not be the real one, and another order would have others.", "The couplings are from the energies of collinear orders, with the relaxed crystal held. 13 runs were made, in cells of up to 28 atoms. The k-meshes have 32 to 60 points.", "The Curie–Weiss temperature is much rougher than an ordering temperature, and can have the wrong sign where couplings compete.", "A coupling's neighbours are the number of such pairs that an atom of its first site has, on average.", "With the same couplings, quantum spins S would have mean-field and Curie–Weiss temperatures (S + 1)/S times as large as these classical ones.", "With a U the couplings and magnons may still be too strong. Classical spins order too low, which can hide that in the temperature.", "The remaining notes are on the crystal's structure and ground state.", "In our tests on five chlorides and bromides, the gap in r²SCAN with a U was up to 1.5 eV too narrow. We have tested no fluoride, whose gap may be several eV too narrow.", "r²SCAN+U can choose the wrong magnetic order, or give one to a crystal that really has none."], "caution": "Some of these results are doubtful; see the notes after them.", "structure": {"cell": {"a": 12.613, "b": 4.823, "c": 5.559, "beta": 104.22}, "sites": [["V", "8f", 0.136, 0.2429, 0.281], ["O", "4e", 0, 0.1367, 0.25], ["F", "8f", 0.1136, 0.4162, 0.9532], ["F", "8f", 0.2022, 0.0826, 0.631]], "relaxed_in": "r²SCAN+U (U = 1 eV on V)", "starting_structure": "a calculated one from the Alexandria database"}, "values": {"neel_temperature_K": null, "mean_field_temperature_K": null, "curie_weiss_temperature_K": 725, "model_keeps_the_order": null, "magnon_bandwidth_meV": null, "mean_spins_with_what_they_induce_μB": {"V": 2.0}, "chief_couplings": [{"pair": "V–V", "distance_Å": 3.28, "neighbours": 1, "spins": "half opposed", "J_meV": -0.28}, {"pair": "V–V", "distance_Å": 3.36, "neighbours": 1, "spins": "parallel", "J_meV": 186.2}, {"pair": "V–V", "distance_Å": 3.64, "neighbours": 2, "spins": "parallel", "J_meV": 1.4}, {"pair": "V–V", "distance_Å": 3.83, "neighbours": 2, "spins": "half opposed", "J_meV": 1.0}, {"pair": "V–V", "distance_Å": 4.66, "neighbours": 1, "spins": "parallel", "J_meV": -0.8}, {"pair": "V–V", "distance_Å": 4.73, "neighbours": 1, "spins": "opposed", "J_meV": -2.4}]}, "ground_state": {"method": "r²SCAN+U", "program": "dft", "energy_above_hull_meV_per_atom": 68, "magnetic_order": "antiferromagnetic"}, "notes_on_the_results": {"notes": ["They are fitted to E = −Σ J e·e over pairs of unit vectors, so a positive J favours parallel spins. There are 7 couplings, out to 4.7 Å, which take in those of longer bonds. Of the couplings, 1 is too small to tell from none, and taken as none. The fit has no separate term for one bond within that reach, at 4.74 Å, so its coupling is either missing or taken in by others. The fit misses the energies by 0.17 meV per spin, where those energies span 190 meV per spin.", "All of one atom's couplings add up to: V +190 meV. In such a sum each counts as positive where it favours this order. In the model, parallel spins lie 1.5 meV per spin above this order, with the structure held.", "Cooled in UppASD, the model ends in a spiral or canted state, 0.21 meV per spin below this order. That gain is 0.2% of the cooled state's energy. In that state the V–V pairs at 3.64 Å that are parallel in this order have a mean cosine of +0.78, and the V–V pairs at 3.83 Å that are opposed in this order have a mean cosine of +0.50. The gain is under twice what the fit misses its own energies by, so it doesn't show which state is really lower.", "In a classical Monte Carlo (UppASD) it is disordered even at a twenty-fifth of the 738 K of mean field, so no ordering temperature or magnons are given. Its couplings of over a twentieth of the strongest join the spins only into small groups."]}, "run_times": {"this_property": ["r²SCAN+U single point, 9 runs (28 atoms, 32 k-points, spin-polarised): 9 to 16 s each on 16 vCPUs (AMD EPYC), summing to 1.9 min.", "r²SCAN+U single point, 4 runs (14 atoms, 60 k-points, spin-polarised): 13 to 23 s each on 4 vCPUs (AMD EPYC), summing to 66 s.", "UppASD, classical Heisenberg Monte Carlo temperature scan with the model's ground state (8 spins and 32 couplings per cell, supercells of some thousands of spins): 16 s on 16 vCPUs (AMD EPYC).", "Together these used 39 vCPU-minutes."]}}